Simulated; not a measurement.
{"material": "amorphous SiO₂/largely crystalline HfO₂ with an oxide layer of 50% Dy and 50% Y", "family": "dipole layers between amorphous silica and largely crystalline hafnia", "design": {"dopant": "Dy", "codopant": "Y", "share": 50}, "added_cations_1e14_per_cm2": {"Dy": 3.63, "Y": 3.63}, "method": "Learned potentials made this structure. NEP89 quenched the two films, and PET-MAD relaxed them, and then, with every mass set to 25 u, melted the middle of the stack at 5000 K, held it at 3200 K for 4.5 ps, cooled it to 1400 K in 9 ps and then to 100 K, and relaxed it. r²SCAN in our DFT code at 500 eV (PAW, Γ point, dipole correction) then relaxed it for up to 12 steps, towards 0.12 eV/Å. Atoms tagged 0 stayed where the potentials put them, and those tagged 2 moved as one body. The undoped stacks' and crystalline oxides' values were calculated beforehand in our DFT code, with the same PAW files. A threshold shift is the vacuum step of a blank, which is the same stack with a layer of HfO₂, less this stack's. The learned potential is poor for open 4f shells, so it melted Y in place of Dy, and only the DFT relaxation tells the two apart. There Dy is trivalent, with its 4f electrons held in the core, so their levels are left out of the gap.", "check_against_measurements": "This method missed its check: for six elements, differences between mean shifts were 0.32 V off, where 0.25 was allowed and predicting no change gives 0.44. That supports a large change's direction, and not its size. The other quantities are unchecked. Measured with Dy alone, in other stacks: about −0.25 V from a 1 nm cap, of which an unknown share reached the interface (Van Elshocht et al., Journal of Vacuum Science and Technology B 27, 209, 2009). Measured with Y alone, in other stacks: −0.14 V for 0.1 nm of its oxide, and −0.22 V for 0.7 nm (Zheng et al., IEEE Transactions on Electron Devices, 2022).", "limits": "There is no silicon channel, gate metal or fixed charge, and the layer was put at the interface by hand. The potentials have no explicit long-range electrostatics. PET-MAD's energies favour large dipoles more than r²SCAN's do, so it probably exaggerates differences between layers. The slab's free faces can set its gap. The melt's height is fixed by an assumed volume for each oxide, which the added thickness mostly repeats.", "note": "This is one small glass. Its step scatters from glass to glass by 0.6 to 1.2 V, depending on the layer, so only the mean of many is a prediction. A state's shares are as our DFT code divides it among the atoms, and another division would give other shares.", "caution": "Some of these results are doubtful; see the notes after them.", "zero_of_the_shifts": "The blank only adds HfO₂ to HfO₂, which should shift nothing, yet its vacuum step lies 0.26 ± 0.05 V from that of the stack with no layer, for an unknown cause. So the zero of these shifts is unsure by about that much, and those from the blank were mostly more negative than the measured ones.", "threshold_shift_of_all_cells_V": {"mean": -0.301, "standard_error": 0.07, "cells": 128, "mean_from_the_stack_with_no_layer": -0.036}, "r2SCAN": {"vacuum_step_hafnia_less_silica_eV": -1.903, "slab_gap_eV": 4.205, "highest_filled_state_shares": {"O": 0.95, "Si": 0.04, "Hf": 0.0, "Y": 0.01, "Dy": 0.0}, "lowest_empty_state_shares": {"O": 0.41, "Si": 0.0, "Hf": 0.58, "Y": 0.0, "Dy": 0.0}, "threshold_shift_V": 0.277, "largest_force_left_eV_per_angstrom": 0.088, "dopants": {"Dy": {"effective_coordination_number": 5.43, "oxygen_bond_angstrom": 2.269, "share_of_its_oxygens_on_Si": 0.32, "share_of_its_oxygens_on_Hf": 0.63}, "Y": {"effective_coordination_number": 4.51, "oxygen_bond_angstrom": 2.193, "share_of_its_oxygens_on_Si": 0.57, "share_of_its_oxygens_on_Hf": 0.29}}, "Si_O_Si_bridges": 42, "oxygens_on_one_Si": 12, "O_O_bonds": 0}, "structure_from_the_learned_potentials": {"cell_angstrom": [10.5, 10.5, 29.0], "elements": "O Si O O O O O O O O O O O Si Si Si O O Si Si O O O O Si Si O Si Si O Si O Si O O O O Si O Si Si O O O Si O O O O O Si O O O O O O O Si O Si O Si O O Si Si Si Si O O O O Hf O O O Hf O O O Hf O O Hf O O Hf Hf O O Hf O O O O Hf O O O O Hf Hf O Hf O Hf Hf O Hf O O O Hf O O Hf O O Hf O O O Hf Hf O Hf O O O O Hf Hf O O Hf O O O O O Hf O O O O Y Y Dy O O O Dy Dy O Dy Y O O Y O O O O", "tags": "10011000111011110011001000001110011011000111110101101001111000011100110012112122211122112221111112212122222121121222112122112111221221122111222111111111111111111111", "positions_angstrom": [[9.032, 7.233, 18.269], [8.002, 7.991, 5.956], [7.133, 3.147, 7.327], [7.94, 6.548, 9.368], [1.776, 4.348, 10.276], [8.863, 3.274, 5.42], [6.727, 7.056, 5.57], [1.797, 2.548, 8.406], [9.251, 8.811, 9.837], [9.127, 4.479, 14.021], [2.911, 6.437, 10.884], [3.029, 1.208, 6.492], [8.439, 9.51, 14.231], [5.6, 0.356, 11.698], [0.679, 3.826, 11.315], [4.152, 8.873, 13.664], [7.755, 9.486, 5.295], [6.931, 1.698, 5.071], [5.547, 3.154, 10.756], [2.557, 7.975, 11.213], [6.109, 5.636, 7.703], [7.339, 0.576, 7.431], [10.445, 2.667, 10.43], [2.779, 5.827, 8.308], [5.842, 5.8, 6.116], [6.678, 1.872, 8.198], [9.803, 2.257, 7.875], [6.895, 0.259, 5.872], [4.829, 9.141, 9.369], [10.092, 5.002, 11.567], [9.562, 5.706, 12.921], [10.271, 7.116, 8.088], [10.006, 3.238, 6.557], [0.806, 6.235, 16.451], [8.759, 1.586, 13.746], [5.298, 10.439, 5.874], [5.61, 6.101, 10.393], [8.526, 0.132, 13.055], [10.113, 4.796, 7.003], [2.876, 5.554, 6.708], [8.895, 7.682, 8.746], [6.678, 2.476, 9.723], [9.703, 10.27, 11.964], [5.75, 10.148, 10.248], [8.693, 8.763, 15.664], [8.274, 6.58, 12.61], [8.03, 8.326, 7.541], [4.295, 4.023, 10.069], [1.516, 6.285, 6.123], [4.938, 1.818, 11.509], [10.386, 9.679, 10.584], [4.183, 9.732, 8.04], [7.082, 0.338, 12.34], [0.881, 2.665, 5.908], [4.234, 6.1, 5.985], [1.094, 8.634, 10.969], [4.633, 10.127, 12.779], [3.627, 8.82, 10.386], [3.077, 5.157, 9.837], [3.01, 3.944, 6.515], [10.464, 6.344, 6.664], [6.355, 4.455, 5.3], [4.367, 0.51, 7.078], [1.216, 3.271, 12.72], [0.416, 0.349, 9.549], [6.334, 6.513, 9.057], [2.219, 2.569, 6.827], [7.271, 3.165, 5.715], [0.389, 1.932, 9.069], [5.734, 7.986, 8.764], [9.401, 7.14, 5.658], [5.075, 1.674, 7.98], [7.43, 4.694, 19.842], [9.178, 10.065, 23.501], [3.524, 9.269, 15.104], [7.343, 7.229, 20.221], [5.677, 8.602, 22.108], [9.187, 5.884, 19.792], [2.178, 0.824, 21.921], [2.178, 3.35, 22.11], [7.428, 0.859, 23.877], [7.304, 8.468, 18.439], [2.235, 4.483, 18.215], [5.613, 7.184, 18.102], [7.427, 7.483, 22.398], [3.926, 6.109, 23.869], [2.432, 7.185, 18.351], [4.028, 3.234, 18.495], [2.178, 10.067, 23.503], [3.929, 8.917, 23.929], [9.176, 0.819, 21.918], [5.702, 0.636, 19.779], [7.599, 9.941, 19.772], [9.261, 4.568, 18.151], [2.119, 1.893, 18.248], [5.568, 9.698, 18.272], [7.397, 3.306, 18.246], [3.928, 0.859, 23.873], [2.178, 8.6, 22.111], [5.704, 1.966, 18.238], [5.678, 6.076, 21.916], [2.182, 5.847, 19.847], [3.928, 2.234, 22.402], [9.178, 3.345, 22.113], [5.678, 4.818, 23.498], [7.425, 3.669, 23.928], [3.926, 7.485, 22.4], [0.378, 3.231, 18.495], [7.427, 8.917, 23.925], [3.952, 8.53, 18.745], [3.948, 1.957, 20.173], [0.429, 3.666, 23.928], [9.184, 2.012, 18.288], [5.679, 10.068, 23.501], [9.179, 8.596, 22.11], [0.425, 6.107, 23.878], [9.166, 0.74, 19.84], [3.948, 4.693, 20.004], [9.181, 6.069, 21.917], [2.11, 0.547, 19.748], [2.172, 6.073, 21.919], [3.928, 3.668, 23.928], [0.45, 1.972, 20.253], [2.236, 4.73, 16.251], [0.427, 7.48, 22.403], [2.476, 9.777, 17.962], [5.693, 5.804, 19.757], [4.025, 7.22, 20.311], [0.428, 8.916, 23.929], [7.427, 6.11, 23.869], [7.392, 1.953, 20.239], [2.177, 4.817, 23.501], [7.426, 2.232, 22.403], [0.444, 7.174, 20.209], [0.448, 4.655, 19.961], [0.428, 2.231, 22.402], [5.678, 3.351, 22.107], [8.155, 9.568, 16.977], [5.607, 4.516, 18.08], [0.276, 10.026, 19.472], [5.68, 0.825, 21.921], [9.178, 4.816, 23.502], [0.426, 0.857, 23.873], [1.324, 0.847, 15.088], [7.662, 3.64, 16.288], [7.858, 7.316, 15.751], [0.185, 2.427, 14.358], [5.493, 6.569, 15.705], [0.525, 8.27, 18.104], [10.31, 8.618, 15.91], [3.301, 6.209, 15.44], [2.84, 8.187, 12.847], [9.262, 5.48, 16.119], [2.911, 0.783, 16.265], [3.855, 9.956, 20.15], [1.55, 7.664, 14.844], [6.253, 6.142, 12.41], [6.339, 3.899, 11.972], [5.303, 7.746, 13.79], [7.224, 3.344, 14.113], [3.545, 3.108, 16.409], [6.094, 5.118, 14.395], [0.519, 3.581, 16.265], [0.227, 6.497, 13.71]]}, "structure_after_r2SCAN": {"cell_angstrom": [10.5, 10.5, 29.0], "elements": "O Si O O O O O O O O O O O Si Si Si O O Si Si O O O O Si Si O Si Si O Si O Si O O O O Si O Si Si O O O Si O O O O O Si O O O O O O O Si O Si O Si O O Si Si Si Si O O O O Hf O O O Hf O O O Hf O O Hf O O Hf Hf O O Hf O O O O Hf O O O O Hf Hf O Hf O Hf Hf O Hf O O O Hf O O Hf O O Hf O O O Hf Hf O Hf O O O O Hf Hf O O Hf O O O O O Hf O O O O Y Y Dy O O O Dy Dy O Dy Y O O Y O O O O", "tags": "10011000111011110011001000001110011011000111110101101001111000011100110012112122211122112221111112212122222121121222112122112111221221122111222111111111111111111111", "positions_angstrom": [[9.097, 7.429, 17.985], [8.002, 7.991, 5.956], [7.133, 3.147, 7.327], [7.916, 6.568, 9.388], [1.971, 4.229, 10.249], [8.863, 3.274, 5.42], [6.727, 7.056, 5.57], [1.797, 2.548, 8.406], [9.258, 8.818, 9.824], [9.146, 4.448, 13.694], [2.858, 6.416, 10.866], [3.029, 1.208, 6.492], [8.393, 9.421, 13.934], [5.612, 0.417, 11.62], [0.8, 3.851, 11.242], [4.224, 8.887, 13.574], [7.755, 9.486, 5.295], [6.931, 1.698, 5.071], [5.61, 3.177, 10.671], [2.578, 7.97, 11.151], [6.109, 5.636, 7.703], [7.339, 0.576, 7.431], [10.527, 2.652, 10.442], [2.779, 5.827, 8.308], [5.842, 5.8, 6.116], [6.678, 1.872, 8.198], [9.803, 2.257, 7.875], [6.895, 0.259, 5.872], [4.863, 9.135, 9.332], [10.273, 5.102, 11.347], [9.634, 5.718, 12.691], [10.271, 7.116, 8.088], [10.006, 3.238, 6.557], [0.891, 6.269, 16.229], [8.768, 1.539, 13.7], [5.298, 10.439, 5.874], [5.491, 6.214, 10.331], [8.538, 0.151, 12.899], [10.113, 4.796, 7.003], [2.876, 5.554, 6.708], [8.895, 7.682, 8.746], [6.748, 2.425, 9.718], [9.762, 10.36, 11.854], [5.754, 10.169, 10.2], [8.708, 8.764, 15.387], [8.387, 6.643, 12.382], [8.03, 8.326, 7.541], [4.418, 4.044, 9.938], [1.516, 6.285, 6.123], [4.956, 1.885, 11.471], [10.423, 9.691, 10.508], [4.183, 9.732, 8.04], [7.116, 0.458, 12.192], [0.881, 2.665, 5.908], [4.234, 6.1, 5.985], [1.125, 8.651, 10.914], [4.688, 10.186, 12.735], [3.678, 8.773, 10.34], [3.173, 5.17, 9.803], [3.01, 3.944, 6.515], [10.464, 6.344, 6.664], [6.355, 4.455, 5.3], [4.367, 0.51, 7.078], [1.291, 3.39, 12.698], [0.447, 0.338, 9.467], [6.319, 6.548, 9.023], [2.219, 2.569, 6.827], [7.271, 3.165, 5.715], [0.403, 1.929, 9.049], [5.794, 8.032, 8.681], [9.401, 7.14, 5.658], [5.075, 1.674, 7.98], [7.478, 4.859, 19.481], [9.245, 10.216, 23.131], [3.599, 9.274, 15.016], [7.387, 7.385, 19.877], [5.744, 8.752, 21.737], [9.258, 6.04, 19.433], [2.245, 0.975, 21.551], [2.246, 3.5, 21.739], [7.495, 1.009, 23.506], [7.349, 8.619, 18.109], [2.326, 4.615, 17.842], [5.668, 7.359, 17.78], [7.494, 7.634, 22.027], [3.993, 6.26, 23.498], [2.502, 7.356, 17.984], [4.099, 3.388, 18.129], [2.245, 10.217, 23.132], [3.996, 9.068, 23.558], [9.243, 0.969, 21.548], [5.761, 0.798, 19.411], [7.651, 10.11, 19.414], [9.321, 4.718, 17.821], [2.184, 2.039, 17.902], [5.616, 9.88, 17.915], [7.486, 3.451, 17.918], [3.995, 1.01, 23.502], [2.245, 8.75, 21.74], [5.78, 2.136, 17.879], [5.746, 6.226, 21.546], [2.258, 6.0, 19.462], [3.995, 2.385, 22.032], [9.245, 3.495, 21.742], [5.745, 4.969, 23.128], [7.492, 3.819, 23.557], [3.993, 7.636, 22.029], [0.441, 3.38, 18.155], [7.494, 9.068, 23.554], [4.007, 8.701, 18.393], [4.014, 2.114, 19.802], [0.496, 3.816, 23.557], [9.256, 2.153, 17.932], [5.746, 10.218, 23.131], [9.246, 8.747, 21.739], [0.492, 6.258, 23.507], [9.226, 0.887, 19.482], [4.026, 4.841, 19.635], [9.248, 6.219, 21.546], [2.168, 0.7, 19.4], [2.239, 6.224, 21.548], [3.995, 3.819, 23.557], [0.507, 2.13, 19.895], [2.272, 4.759, 15.862], [0.494, 7.63, 22.032], [2.506, 9.941, 17.665], [5.753, 5.963, 19.398], [4.084, 7.375, 19.943], [0.495, 9.066, 23.559], [7.494, 6.26, 23.498], [7.46, 2.121, 19.871], [2.244, 4.968, 23.13], [7.494, 2.382, 22.032], [0.529, 7.328, 19.847], [0.534, 4.818, 19.602], [0.495, 2.382, 22.031], [5.745, 3.502, 21.737], [8.188, 9.682, 16.626], [5.661, 4.715, 17.659], [0.327, 10.18, 19.153], [5.747, 0.976, 21.55], [9.245, 4.967, 23.131], [0.493, 1.007, 23.503], [1.407, 0.828, 14.848], [7.774, 3.724, 15.983], [7.896, 7.324, 15.537], [0.202, 2.374, 14.184], [5.536, 6.492, 15.558], [0.581, 8.435, 17.806], [10.324, 8.64, 15.621], [3.352, 6.243, 15.138], [2.898, 8.226, 12.765], [9.366, 5.537, 15.731], [3.025, 0.86, 15.983], [3.923, 10.108, 19.811], [1.601, 7.703, 14.667], [6.358, 6.216, 12.28], [6.44, 3.969, 11.811], [5.383, 7.777, 13.666], [7.258, 3.327, 13.875], [3.612, 3.182, 16.056], [6.16, 5.123, 14.178], [0.536, 3.641, 15.972], [0.23, 6.45, 13.638]]}, "notes_on_the_results": {"known_limit": "Where our DFT code holds a lanthanide's 4f shell in the core, it uses pslibrary's PAW files with an added f projector. That projector was set by agreement with VASP, so a repeat in VASP isn't wholly independent. "}, "run_times": ["melt and quench of 2 cells with the learned potential PET-MAD, 64 runs (164 atoms): 2,441 to 5,552 s each on 4 vCPUs (AMD EPYC, Intel Xeon).", "r²SCAN relaxation in our DFT code, 128 runs (164 atoms): 108 to 2,228 s each on 16 vCPUs (AMD EPYC, Intel Xeon).", "HSE06 single point in our DFT code, 4 runs (164 atoms): 458 to 1,429 s each on 16 vCPUs (AMD EPYC, Intel Xeon)."]}